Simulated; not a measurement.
{"formula": "MgZnO2", "space_group": "P3m1", "property": "Seebeck coefficient against doping and temperature", "of": {"carriers": "electrons"}, "method": {"name": "Boltzmann equation at a constant relaxation time, on HSE06's bands with spin–orbit coupling, as our own script fitted them to its levels and r²SCAN's", "program": "The DFT code and BoltzTraP2 26.3.1", "known_error": "In our only tests with gaps over 1 eV in r²SCAN, on three oxides and TiCoSb, whose gaps reach 2.2 eV, it fell short of all 14 measured coefficients, typically by a third."}, "notes": ["BoltzTraP2 interpolated the bands from 148 k-points that symmetry leaves distinct, and misses further points near the edges by about 1 meV.", "Each mass is that of one parabolic band with as many electrons and the same conductivity or Seebeck coefficient.", "The values without an axis are for grains of all orientations side by side.", "While one sign of carrier conducts, the coefficient depends on how the relaxation time changes with energy, and not on its length. The second set of values has scattering in proportion to the density of states, which in doped crystals missed measurements by more, nearly always falling short, and sometimes had the wrong sign.", "The highest power factor is sought among the dopings of 10¹⁷ to 10²¹ per cm³ that give the coefficient the carriers' own sign, and leave the Fermi level within 0.5 eV of the gap.", "Doping only moves the Fermi level in the static crystal's bands, which is crude at 10²¹ per cm³. Phonon drag and polarons are left out, and whether the crystal can be so doped or so heated isn't calculated.", "The remaining notes are on the crystal's structure and ground state.", "The gap of an oxide of Zn, Cd, In or tetravalent Sn in r²SCAN is often half the real one."], "caution": "Some of these results are doubtful; see the notes after them.", "values": {"net_doping_per_cm3": [1e+18, 1e+19, 1e+20, 1e+21], "seebeck_coefficient_microvolt_per_K": {"300 K": [-339, -156, -43, null], "600 K": [-429, -236, -83, null], "900 K": [-482, -288, -118, null]}, "seebeck_coefficient_with_scattering_by_density_of_states_microvolt_per_K": {"300 K": [-290, -117, -24, null], "600 K": [-379, -190, -51, null], "900 K": [-431, -237, -77, null]}, "seebeck_coefficient_by_axis_microvolt_per_K": {"a": {"300 K": [-339, -156, -43, null], "600 K": [-429, -236, -83, null], "900 K": [-482, -287, -118, null]}, "c": {"300 K": [-339, -156, -43, null], "600 K": [-429, -236, -83, null], "900 K": [-483, -288, -118, null]}}, "conductivity_over_relaxation_time_1e18_per_ohm_m_s": {"300 K": [0.092, 0.91, 8.3, null], "600 K": [0.089, 0.88, 8.2, null], "900 K": [0.086, 0.86, 8.0, null]}, "conductivity_over_relaxation_time_by_axis_1e18_per_ohm_m_s": {"a": {"300 K": [0.09, 0.89, 8.1, null], "600 K": [0.087, 0.87, 8.0, null], "900 K": [0.084, 0.84, 7.9, null]}, "c": {"300 K": [0.096, 0.95, 8.7, null], "600 K": [0.093, 0.92, 8.6, null], "900 K": [0.09, 0.89, 8.4, null]}}, "fermi_level_above_the_conduction_band_bottom_eV": {"300 K": [-0.03, 0.04, 0.25, null], "600 K": [-0.13, 0.0, 0.24, null], "900 K": [-0.24, -0.05, 0.22, null]}, "conductivity_mass_in_electron_masses": {"300 K": [0.31, 0.31, 0.34, null], "600 K": [0.32, 0.32, 0.34, null], "900 K": [0.33, 0.33, 0.35, null]}, "seebeck_mass_in_electron_masses": {"300 K": [0.3, 0.3, 0.31, null], "600 K": [0.3, 0.3, 0.31, null], "900 K": [0.31, 0.31, 0.32, null]}, "highest_power_factor_over_relaxation_time_1e10_W_per_m_K2_s": {"300 K": 2.3, "600 K": 6.2, "900 K": 11}, "doping_at_that_power_factor_per_cm3": {"300 K": 1e+19, "600 K": 4e+19, "900 K": 8e+19}, "seebeck_coefficient_at_that_power_factor_microvolt_per_K": {"300 K": -130, "600 K": -135, "900 K": -134}, "gap_of_these_bands_eV": 3.58}, "structure": {"cell": {"a": 3.092, "c": 5.162}, "sites": [["Mg", "1a", 0, 0, 0], ["Zn", "1b", "1/3", "2/3", 0.4734], ["O", "1b", "1/3", "2/3", 0.834], ["O", "1c", "2/3", "1/3", 0.2823]], "relaxed_in": "r²SCAN", "starting_structure": "a calculated one from the Alexandria database"}, "ground_state": {"method": "r²SCAN", "program": "dft", "energy_above_hull_meV_per_atom": 89, "magnetic_order": "none"}, "notes_on_the_results": {"notes": ["The bands are r²SCAN's, corrected by a fit to HSE06's own levels at 72 k-points. Near the edges the fit misses a point that is left out of it by about 1 meV, on average.", "The bands have a gap of 3.58 eV, against a gap of 2.48 eV in r²SCAN with spin–orbit coupling.", "Within 0.3 eV of their bottom, the conduction bands have minima at Γ (one valley).", "A null Seebeck coefficient at one doping is where the Fermi level would lie over 0.5 eV beyond the gap, which wasn't calculated.", "The remaining notes are on the crystal's structure and ground state.", "Another structure of this formula, one from the Materials Project in space group R-3m, lies 39 meV per atom below the crystal."]}, "run_times": {"this_property": ["r²SCAN+SOC single point with band energies, 5 runs (4 atoms, 243 k-points): from 7 s (bands at 35 k-points) to 12 s (bands at 107 k-points) on 4 vCPUs (AMD EPYC), summing to 42 s.", "Gaussian-process model of a hybrid's correction to the bands, 3 runs: 1 to 3 s each on 4 vCPUs (AMD EPYC), summing to 5 s.", "HSE06+SOC single point with band energies, 2 runs (4 atoms, 144 k-points, light settings): 39 s (bands at 20 k-points) and 44 s (bands at 28 k-points) on 16 vCPUs (AMD EPYC).", "BoltzTraP2, band interpolation and Boltzmann transport (4 atoms, 12 bands, 148 irreducible k-points): 21 s on 4 vCPUs (AMD EPYC).", "BoltzTraP2, band interpolation and search for valleys (4 atoms, 12 bands, 148 irreducible k-points): 9 s on 4 vCPUs (AMD EPYC).", "Together these used 27 vCPU-minutes."]}}